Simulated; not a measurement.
{"formula": "V3Mo2Rh", "space_group": "P4/mmm", "property": "Bader charges", "method": {"name": "r²SCAN, with Bader's analysis of the density", "program": "our DFT code", "known_error": "In our tests on over 100 crystals, our DFT code's and VASP's mean charges of an element differed by 0.01 e in the median, and by about 0.3 e at most, in perchlorates, where our DFT code's match a calculation with all the electrons."}, "notes": ["Sites are numbered by element in the order of the structure's list, and are given only where an element's atoms differ by 0.05 e or more.", "A Bader charge is not an oxidation state: in a salt it's usually smaller, and in an alloy it also counts how the atoms share the space.", "Our own script averages the atoms' charges, and gives any maximum of the density on a bond between two like atoms of a non-metal or metalloid to those atoms.", "Electrons between the atoms, as in an electride, count as an atom's unless the density has a maximum there."], "structure": {"cell": {"a": 3.045, "c": 9.112}, "sites": [["V", "1a", 0, 0, 0], ["V", "2g", 0, 0, 0.3279], ["Mo", "2h", 0.5, 0.5, 0.1699], ["Rh", "1d", 0.5, 0.5, 0.5]], "relaxed_in": "r²SCAN", "starting_structure": "a calculated one from the Alexandria database"}, "values": {"mean_charges_e": {"V": 0.81, "Mo": -0.61, "Rh": -1.19}, "charges_of_unlike_sites_e": {"V1": 0.69, "V2": 0.86}, "mean_basin_volumes_Å3": {"V": 10.4, "Mo": 17.3, "Rh": 18.7}}, "ground_state": {"method": "r²SCAN", "program": "our DFT code", "energy_above_hull_meV_per_atom": 41, "magnetic_order": "none"}, "run_times": {"this_property": ["Our DFT code, r²SCAN single point with Bader charges (6 atoms, 1,014 k-points): 17 s on 4 vCPUs (AMD EPYC)."]}}